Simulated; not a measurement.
{"material": "amorphous SiO₂/largely crystalline HfO₂ with an oxide layer of 75% Sr and 25% Y", "family": "dipole layers between amorphous silica and largely crystalline hafnia", "design": {"dopant": "Y", "codopant": "Sr", "share": 75}, "added_cations_1e14_per_cm2": {"Sr": 5.44, "Y": 1.81}, "method": "Learned potentials made this structure. NEP89 quenched the two films, and PET-MAD relaxed them, and then, with every mass set to 25 u, melted the middle of the stack at 5000 K, held it at 3200 K for 4.5 ps, cooled it to 1400 K in 9 ps and then to 100 K, and relaxed it. r²SCAN at 500 eV (PAW, Γ point, dipole correction) then relaxed it for up to 12 steps, towards 0.12 eV/Å. Atoms tagged 0 stayed where the potentials put them, and those tagged 2 moved as one body. The undoped stacks' and crystalline oxides' values were calculated beforehand in the DFT code, with the same PAW files. A threshold shift is the vacuum step of a blank, which is the same stack with a layer of HfO₂, less this stack's.", "check_against_measurements": "This method missed its check: for six elements, differences between mean shifts were 0.32 V off, where 0.25 was allowed and predicting no change gives 0.44. That supports a large change's direction, and not its size. The other quantities are unchecked. Measured with Sr alone, in other stacks: the most negative of five caps of unknown dose (Kirsch et al., Applied Physics Letters, 2008), whose shifts were 0.25 to 0.6 V in size (Sivasubramani et al., VLSI Symposium 2007). Measured with Y alone, in other stacks: −0.14 V for 0.1 nm of its oxide, and −0.22 V for 0.7 nm (Zheng et al., IEEE Transactions on Electron Devices, 2022).", "limits": "There is no silicon channel, gate metal or fixed charge, and the layer was put at the interface by hand. The potentials have no explicit long-range electrostatics. PET-MAD's energies favour large dipoles more than r²SCAN's do, so it probably exaggerates differences between layers. The slab's free faces can set its gap. The melt's height is fixed by an assumed volume for each oxide, which the added thickness mostly repeats.", "note": "This is one small glass. Its step scatters from glass to glass by 0.6 to 1.2 V, depending on the layer, so only the mean of many is a prediction. A state's shares are as the DFT code divides it among the atoms, and another division would give other shares.", "zero_of_the_shifts": "The blank only adds HfO₂ to HfO₂, which should shift nothing, yet its vacuum step lies 0.26 ± 0.05 V from that of the stack with no layer, for an unknown cause. So the zero of these shifts is unsure by about that much, and those from the blank were mostly more negative than the measured ones.", "threshold_shift_of_all_cells_V": {"mean": -1.021, "standard_error": 0.069, "cells": 126, "mean_from_the_stack_with_no_layer": -0.76}, "r2SCAN": {"vacuum_step_hafnia_less_silica_eV": 0.101, "slab_gap_eV": 3.673, "highest_filled_state_shares": {"O": 0.95, "Si": 0.0, "Hf": 0.05, "Sr": 0.0, "Y": 0.0}, "lowest_empty_state_shares": {"O": 0.63, "Si": 0.1, "Hf": 0.15, "Sr": 0.1, "Y": 0.02}, "threshold_shift_V": -1.941, "largest_force_left_eV_per_angstrom": 0.144, "dopants": {"Sr": {"effective_coordination_number": 5.17, "oxygen_bond_angstrom": 2.494, "share_of_its_oxygens_on_Si": 0.69, "share_of_its_oxygens_on_Hf": 0.62}, "Y": {"effective_coordination_number": 4.77, "oxygen_bond_angstrom": 2.222, "share_of_its_oxygens_on_Si": 0.4, "share_of_its_oxygens_on_Hf": 0.6}}, "Si_O_Si_bridges": 38, "oxygens_on_one_Si": 20, "O_O_bonds": 0}, "structure_from_the_learned_potentials": {"cell_angstrom": [10.5, 10.5, 29.0], "elements": "O Si O Si O O Si Si O Si O Si O O O O Si O O O O Si Si O O O Si O O O O O Si O O O O Si O O O O Si O O Si Si Si O O O Si O O Si O O O O O O Si Si O O O O O Si Si Si Si O Hf O O Hf O O O Hf Hf O O O Hf O Hf O Hf O O Hf O O O O Hf O O O O O Hf Hf O O Hf Hf O O Hf Hf O Hf O O Hf O O O O O O O O Hf O Hf O Hf O O O O O O Hf O O O Hf Hf Hf Sr O Sr O O O O O Sr Sr Sr Sr O O Y O Y", "tags": "00111000011111000101011110011001010101110110101111110011011000000000001111222222211212111121222212111111212122222222212111122221112212121111211111111111111111111", "positions_angstrom": [[10.264, 2.8, 5.356], [2.263, 7.018, 6.901], [2.675, 3.882, 12.833], [9.958, 1.994, 11.129], [4.161, 6.364, 10.52], [3.798, 2.827, 8.146], [10.419, 5.594, 7.396], [8.931, 3.667, 5.865], [3.517, 6.931, 5.898], [4.319, 3.777, 16.681], [7.058, 0.126, 10.714], [4.696, 2.387, 9.472], [0.763, 0.256, 15.703], [3.05, 2.946, 17.274], [2.628, 7.058, 8.481], [5.298, 7.05, 7.722], [6.586, 6.3, 8.314], [4.038, 10.494, 20.183], [7.691, 7.498, 8.379], [8.94, 6.697, 10.705], [1.378, 5.684, 6.718], [5.036, 6.646, 16.305], [9.971, 5.363, 14.163], [9.11, 2.64, 9.892], [0.082, 0.634, 10.459], [4.754, 1.205, 6.204], [3.985, 2.627, 6.541], [4.008, 1.184, 10.216], [9.897, 2.435, 17.664], [5.816, 10.239, 8.175], [1.142, 0.468, 5.986], [2.145, 7.95, 10.857], [9.658, 3.0, 8.426], [0.455, 5.281, 12.829], [2.437, 2.69, 5.993], [6.274, 6.235, 15.35], [10.167, 6.987, 8.173], [5.258, 5.184, 10.78], [6.287, 2.052, 9.045], [0.385, 5.731, 15.458], [7.506, 3.908, 5.079], [9.62, 8.873, 9.817], [7.007, 0.581, 9.161], [3.308, 9.922, 7.296], [4.059, 10.401, 16.233], [5.055, 7.336, 6.134], [10.074, 10.284, 9.174], [9.068, 7.436, 9.29], [6.467, 5.716, 9.81], [9.058, 1.594, 12.381], [8.598, 0.342, 8.559], [1.42, 4.355, 11.905], [1.452, 8.335, 6.393], [1.031, 9.946, 8.393], [2.604, 6.628, 10.101], [4.733, 3.739, 10.387], [5.306, 8.948, 5.911], [1.825, 5.275, 10.615], [6.722, 1.134, 14.133], [5.923, 6.235, 5.269], [10.247, 4.506, 8.578], [1.723, 9.815, 6.971], [6.281, 4.722, 5.84], [6.855, 5.044, 7.329], [4.933, 3.802, 5.912], [8.547, 2.899, 7.248], [9.44, 5.187, 6.175], [0.447, 2.175, 7.841], [0.943, 2.064, 6.272], [4.836, 10.209, 6.869], [2.821, 3.203, 14.308], [0.048, 9.379, 15.148], [1.152, 8.39, 14.474], [5.837, 0.762, 15.986], [0.579, 6.39, 23.858], [0.574, 8.832, 23.919], [9.328, 2.444, 23.497], [2.324, 6.439, 21.899], [4.074, 6.389, 23.856], [2.326, 1.192, 21.915], [2.324, 7.685, 23.488], [2.467, 1.195, 16.177], [7.744, 5.309, 20.31], [9.325, 9.164, 22.106], [7.004, 8.755, 12.674], [5.827, 2.444, 23.497], [2.237, 8.664, 17.394], [2.574, 1.616, 19.916], [0.681, 0.136, 20.188], [0.644, 9.462, 18.49], [5.822, 6.443, 21.898], [1.439, 2.876, 15.104], [0.578, 5.027, 22.381], [2.325, 3.91, 22.1], [7.576, 8.832, 23.921], [0.576, 3.589, 23.916], [7.275, 10.263, 20.234], [9.325, 7.688, 23.49], [9.406, 9.836, 14.041], [10.211, 8.56, 16.547], [2.334, 0.476, 18.187], [9.355, 10.449, 18.415], [4.291, 2.562, 19.739], [5.935, 1.463, 19.888], [4.076, 10.279, 22.397], [0.48, 7.852, 19.528], [9.328, 6.44, 21.902], [7.561, 9.615, 18.369], [7.577, 10.28, 22.4], [5.827, 3.915, 22.102], [7.577, 1.147, 23.874], [2.326, 2.442, 23.497], [0.576, 10.279, 22.398], [9.329, 3.91, 22.098], [7.579, 5.026, 22.379], [0.579, 1.145, 23.874], [4.074, 8.83, 23.918], [9.296, 6.378, 19.733], [4.077, 1.144, 23.873], [3.634, 6.931, 15.547], [3.782, 5.245, 20.268], [8.012, 7.735, 18.703], [0.583, 5.308, 20.192], [5.827, 9.168, 22.11], [7.579, 3.589, 23.912], [5.826, 1.196, 21.915], [5.825, 7.686, 23.488], [5.346, 7.895, 17.355], [3.975, 9.426, 18.306], [5.715, 0.248, 18.171], [4.075, 5.026, 22.38], [2.325, 9.165, 22.106], [2.008, 5.962, 17.795], [9.327, 1.191, 21.916], [7.685, 2.314, 19.579], [7.574, 6.392, 23.852], [8.915, 4.177, 14.431], [2.348, 6.483, 19.795], [9.469, 5.466, 17.999], [4.826, 5.218, 17.272], [4.075, 3.587, 23.913], [7.707, 0.054, 12.779], [1.789, 7.137, 16.145], [9.601, 1.693, 19.524], [5.756, 6.311, 19.486], [7.438, 10.214, 16.399], [8.446, 6.826, 16.356], [5.9, 5.242, 12.25], [0.656, 3.012, 11.473], [9.078, 6.691, 13.782], [3.578, 1.766, 14.503], [5.612, 2.754, 16.465], [0.23, 8.004, 12.238], [3.91, 9.478, 9.992], [9.521, 1.969, 15.317], [6.363, 3.955, 14.249], [3.874, 4.196, 15.12], [3.71, 7.927, 19.535], [7.479, 6.789, 12.33], [0.904, 2.72, 19.726], [0.667, 4.185, 18.021]]}, "structure_after_r2SCAN": {"cell_angstrom": [10.5, 10.5, 29.0], "elements": "O Si O Si O O Si Si O Si O Si O O O O Si O O O O Si Si O O O Si O O O O O Si O O O O Si O O O O Si O O Si Si Si O O O Si O O Si O O O O O O Si Si O O O O O Si Si Si Si O Hf O O Hf O O O Hf Hf O O O Hf O Hf O Hf O O Hf O O O O Hf O O O O O Hf Hf O O Hf Hf O O Hf Hf O Hf O O Hf O O O O O O O O Hf O Hf O Hf O O O O O O Hf O O O Hf Hf Hf Sr O Sr O O O O O Sr Sr Sr Sr O O Y O Y", "tags": "00111000011111000101011110011001010101110110101111110011011000000000001111222222211212111121222212111111212122222222212111122221112212121111211111111111111111111", "positions_angstrom": [[10.264, 2.8, 5.356], [2.263, 7.018, 6.901], [2.722, 3.914, 12.416], [9.917, 2.017, 11.054], [4.203, 6.317, 10.492], [3.798, 2.827, 8.146], [10.419, 5.594, 7.396], [8.931, 3.667, 5.865], [3.517, 6.931, 5.898], [4.32, 3.816, 16.223], [7.103, 0.162, 10.577], [4.747, 2.346, 9.423], [0.703, 0.272, 15.236], [3.02, 3.015, 16.786], [2.628, 7.058, 8.481], [5.298, 7.05, 7.722], [6.586, 6.3, 8.314], [3.974, 10.608, 19.687], [7.691, 7.498, 8.379], [8.832, 6.756, 10.738], [1.378, 5.684, 6.718], [5.048, 6.728, 15.752], [9.973, 5.402, 13.944], [9.017, 2.621, 9.84], [0.012, 0.636, 10.428], [4.754, 1.205, 6.204], [3.985, 2.627, 6.541], [4.162, 1.12, 10.207], [9.885, 2.521, 17.194], [5.816, 10.239, 8.175], [1.142, 0.468, 5.986], [2.388, 8.072, 10.873], [9.658, 3.0, 8.426], [0.448, 5.302, 12.624], [2.437, 2.69, 5.993], [6.285, 6.436, 14.721], [10.167, 6.987, 8.173], [5.291, 5.14, 10.716], [6.324, 2.072, 8.906], [0.439, 5.668, 15.218], [7.506, 3.908, 5.079], [9.617, 8.872, 9.78], [7.031, 0.599, 9.014], [3.308, 9.922, 7.296], [3.961, 10.402, 15.78], [5.055, 7.336, 6.134], [10.077, 10.276, 9.122], [9.04, 7.424, 9.298], [6.494, 5.674, 9.77], [9.033, 1.674, 12.332], [8.623, 0.324, 8.452], [1.388, 4.418, 11.646], [1.452, 8.335, 6.393], [1.031, 9.946, 8.393], [2.696, 6.739, 10.066], [4.802, 3.68, 10.355], [5.306, 8.948, 5.911], [1.746, 5.452, 10.45], [6.666, 1.226, 13.756], [5.923, 6.235, 5.269], [10.247, 4.506, 8.578], [1.723, 9.815, 6.971], [6.281, 4.722, 5.84], [6.855, 5.044, 7.329], [4.933, 3.802, 5.912], [8.547, 2.899, 7.248], [9.44, 5.187, 6.175], [0.447, 2.175, 7.841], [0.943, 2.064, 6.272], [4.836, 10.209, 6.869], [2.884, 3.189, 13.853], [0.001, 9.365, 14.76], [1.134, 8.396, 14.122], [5.736, 0.761, 15.57], [0.52, 6.513, 23.369], [0.515, 8.955, 23.43], [9.27, 2.567, 23.007], [2.266, 6.562, 21.41], [4.016, 6.512, 23.367], [2.267, 1.314, 21.426], [2.266, 7.808, 22.999], [2.406, 1.234, 15.726], [7.686, 5.41, 19.825], [9.266, 9.287, 21.617], [6.606, 8.887, 12.452], [5.769, 2.567, 23.008], [2.178, 8.708, 16.958], [2.513, 1.732, 19.435], [0.612, 0.247, 19.699], [0.576, 9.552, 18.028], [5.764, 6.566, 21.409], [1.473, 2.84, 14.591], [0.519, 5.149, 21.892], [2.267, 4.032, 21.61], [7.518, 8.955, 23.432], [0.517, 3.711, 23.426], [7.216, 10.376, 19.753], [9.267, 7.81, 23.0], [9.333, 9.721, 13.638], [10.116, 8.615, 16.16], [2.266, 0.549, 17.709], [9.294, 10.552, 17.918], [4.238, 2.662, 19.213], [5.878, 1.572, 19.404], [4.017, 10.401, 21.908], [0.432, 7.95, 19.06], [9.27, 6.562, 21.413], [7.515, 9.709, 17.915], [7.518, 10.403, 21.91], [5.769, 4.037, 21.613], [7.518, 1.269, 23.385], [2.268, 2.564, 23.008], [0.517, 10.401, 21.909], [9.271, 4.033, 21.608], [7.52, 5.149, 21.889], [0.52, 1.268, 23.385], [4.015, 8.953, 23.428], [9.245, 6.48, 19.292], [4.018, 1.267, 23.384], [3.626, 6.969, 15.022], [3.737, 5.345, 19.776], [7.961, 7.848, 18.302], [0.539, 5.418, 19.701], [5.768, 9.291, 21.62], [7.521, 3.712, 23.423], [5.768, 1.318, 21.426], [5.766, 7.809, 22.999], [5.352, 7.934, 16.828], [3.914, 9.517, 17.86], [5.659, 0.314, 17.69], [4.017, 5.148, 21.891], [2.266, 9.287, 21.617], [2.075, 5.991, 17.361], [9.268, 1.314, 21.427], [7.63, 2.393, 19.047], [7.515, 6.514, 23.363], [8.88, 4.245, 14.152], [2.311, 6.584, 19.339], [9.389, 5.549, 17.564], [4.921, 5.279, 16.692], [4.016, 3.71, 23.424], [7.694, 0.041, 12.578], [1.826, 7.158, 15.747], [9.553, 1.782, 19.06], [5.709, 6.392, 18.994], [7.349, 10.194, 15.901], [8.331, 6.93, 16.041], [5.927, 5.23, 12.173], [0.611, 3.074, 11.243], [9.139, 6.784, 13.648], [3.637, 1.75, 14.064], [5.59, 2.754, 16.075], [0.267, 7.923, 11.934], [4.519, 9.468, 10.798], [9.492, 2.01, 14.94], [6.446, 3.766, 13.895], [3.919, 4.195, 14.65], [3.701, 8.009, 19.05], [7.287, 6.89, 12.537], [0.849, 2.824, 19.252], [0.606, 4.311, 17.562]]}, "run_times": ["melt and quench of 2 cells with the learned potential PET-MAD, 64 runs (161 atoms): 2,506 to 7,075 s each on 4 vCPUs (AMD EPYC, Intel Xeon).", "r²SCAN relaxation, 128 runs (161 atoms): 135 to 1,122 s each on 16 vCPUs (AMD EPYC, Intel Xeon).", "HSE06 single point, 4 runs (161 atoms): 545 to 1,214 s each on 16 vCPUs (AMD EPYC, Intel Xeon)."]}